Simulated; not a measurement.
{"formula": "Ba3Cu2Ga2", "space_group": "C2/m", "property": "electric field gradients and quadrupole couplings", "method": {"name": "r²SCAN", "program": "dft", "known_error": "In our tests on 74 crystals, 83 quadrupole couplings of various elements lay typically 10% from the measured ones, and within 25% four times in five, though small ones can be far off."}, "notes": ["The gradients are for atoms at rest. Vzz is the tensor's principal value of largest size. A coupling is the size of eQVzz/h, for the isotope's tabulated quadrupole moment Q (Stone, IAEA, INDC(NDS)-0833, 2021). A site's number counts its element's sites in the structure's order."], "caution": "Some of these results are doubtful; see the notes after them.", "structure": {"cell": {"a": 11.614, "b": 4.97, "c": 8.018, "beta": 112.02}, "sites": [["Ba", "2a", 0, 0, 0], ["Ba", "4i", 0.1984, 0, 0.6527], ["Cu", "4i", 0.3036, 0, 0.0774], ["Ga", "4i", 0.4992, 0, 0.654]], "relaxed_in": "r²SCAN", "starting_structure": "a calculated one from the Alexandria database"}, "values": {"sites": {"Ba1": {"Vzz_1e21_V_per_m2": 6.63, "asymmetry": 0.13, "isotope": "137Ba", "quadrupole_coupling_size_MHz": 37.9, "highest_NQR_line_MHz": 19.0}, "Ba2": {"Vzz_1e21_V_per_m2": 8.4, "asymmetry": 0.04, "isotope": "137Ba", "quadrupole_coupling_size_MHz": 48.0, "highest_NQR_line_MHz": 24.0}, "Cu": {"Vzz_1e21_V_per_m2": 5.08, "asymmetry": 0.15, "Vzz_axis": "at 85° to its shortest bond (to Ga)", "isotope": "63Cu", "quadrupole_coupling_size_MHz": 27.0, "highest_NQR_line_MHz": 13.6}, "Ga": {"Vzz_1e21_V_per_m2": -4.47, "asymmetry": 0.28, "isotope": "69Ga", "quadrupole_coupling_size_MHz": 18.5, "highest_NQR_line_MHz": 9.35}}}, "ground_state": {"method": "r²SCAN", "program": "dft", "energy_above_hull_meV_per_atom": 88, "magnetic_order": "none"}, "notes_on_the_results": {"notes": ["By Löwdin's projections, Cu's d orbitals hold 9.77 electrons, and dxy + dx²−y² − (dxz + dyz)/2 − dz² is −0.02, with z along the axis of Vzz. These counts move charge from anions to cations, so they compare only between sites with like neighbours, and to about 0.03 electron. A positive imbalance makes Vzz more positive, but uneven p orbitals, which aren't counted, often outweigh it.", "At Ba1, Ba2 and Ga, a coarser mesh of k-points may change the gradient by up to a quarter, or by 0.04 × 10²¹ V/m² where it is small."]}, "run_times": {"this_property": ["r²SCAN single point with electric field gradients, 2 runs (7 atoms): 24 s (864 k-points) and 39 s (1,920 k-points) on 16 vCPUs.", "r²SCAN single point (7 atoms, 450 k-points): 26 s on 16 vCPUs (Intel Xeon).", "Together these used 24 vCPU-minutes."]}}